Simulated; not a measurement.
{"formula": "PrAs2", "space_group": "P2_1/c", "property": "electronic permittivity and Born charges", "method": {"name": "HSE06 perturbation theory, with the ions held, on the structure from r²SCAN", "program": "our DFT code", "known_error": "In our tests of HSE06 on 19 crystals without moments, the electronic permittivity was typically 2% from the measured one, and at worst 35% too low, but no tested crystal had 4f in the core."}, "notes": ["The structure's stability wasn't tested in HSE06.", "The remaining notes are on the crystal's structure and ground state.", "Pr is calculated as trivalent, with its 4f electrons held in the core, so their moment and levels are left out. Its PAW file is pslibrary's, regenerated with an added f projector that was set by agreement with VASP."], "caution": "Some of these results are doubtful; see the notes after them.", "values": {"electronic_permittivity": null, "refractive_index": null, "principal_refractive_indices": null, "birefringence": null, "reflectance_below_the_gap": null, "electronic_polarisability_Å3_per_formula_unit": null, "electronic_permittivity_tensor": null, "born_charges_e": null}, "structure": {"cell": {"a": 4.181, "b": 6.936, "c": 10.625, "beta": 106.41}, "sites": [["Pr", "4e", 0.0872, 0.1889, 0.3584], ["As", "4e", 0.2808, 0.6229, 0.4516], ["As", "4e", 0.4638, 0.146, 0.6682]], "relaxed_in": "r²SCAN", "starting_structure": "a calculated one from the Materials Project"}, "ground_state": {"method": "r²SCAN", "program": "our DFT code", "energy_above_hull_meV_per_atom": 15, "magnetic_order_without_4f_moments": "none"}, "notes_on_the_results": {"notes": ["The numbers that follow are only as calculated, and are too unsure to count as results. The response to a field didn't converge with the k-points of our usual mesh, and no finer one was run.", "Electronic permittivity ε∞, with the ions held: 14.89 along b, and from 13.75 to 16.44 in the plane of a and c, with a mean of 15.03. Well below the gap and above the vibrations, the mean gives a refractive index of 3.876, and the birefringence is 0.347.", "Born charges in e, as means over directions: Pr +3.54 (principal values +2.54, +3.26 and +4.81), As1 −1.07 (principal values −2.29, −0.65 and −0.27), As2 −2.47 (principal values −3.44, −2.39 and −1.57).", "Where the gap without exact exchange is narrow or closed, as it is here, HSE06's electronic permittivity can be far off.", "The remaining notes are on the crystal's structure and ground state.", "Learned potentials relaxed some other structures of this formula and put them higher, and DFT didn't calculate them, so one may still be lower.", "In r²SCAN, a gap as narrow as this crystal's is often half the real one, or less."]}, "run_times": {"this_property": ["Our DFT code, HSE06 single point (12 atoms, 36 k-points): 2.6 min on 16 vCPUs (AMD EPYC).", "Our DFT code, HSE06 DFPT permittivity and Born charges with their ground state (12 atoms, 36 k-points): 30 min on 32 vCPUs (AMD EPYC).", "Our DFT code, r²SCAN DFPT permittivity and Born charges with their ground state, 2 runs (12 atoms): 85 s (36 k-points) and 4.8 min (72 k-points, 384-point k-mesh for the field's response in a reduced basis) on 16 vCPUs (AMD EPYC).", "Our DFT code, r²SCAN DFPT permittivity and Born charges with their ground state (12 atoms, 300 k-points, 4,000-point k-mesh for the field's response in a reduced basis): 25 min on 32 vCPUs (Intel Xeon).", "Together these used 31 vCPU-hours."]}}